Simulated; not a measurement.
{"formula": "PdPtAuBi", "space_group": "F-43m", "property": "orbital make-up of the electronic states", "method": {"name": "r²SCAN, with Löwdin's projections of the states", "program": "our DFT code", "known_error": "In our tests on 61 crystals, our DFT code and VASP agreed within 0.05 eV on a centre and 1 point on a share nine times in ten, but another choice of orbitals often changes a share by 10 to 60% of itself, and typically moves a centre by 0.1 eV, or by 0.3 for an early metal's d and 0.7 for a metal's p."}, "notes": ["Our DFT code projects the states on free atoms' orbitals, made orthogonal by Löwdin's method, and our own script averages over energy, so counts and shares are approximate.", "A shell's centre is the mean energy of the middle 80% of its filled states, over all its element's atoms, and its marks are the means around their 10% and 90% points. Its count includes its share of the bonds, so a formally empty shell has one too.", "Energies are from the Fermi level, and states are counted down to −12 eV, or −17 for Bi 6s and Bi 6p. A shell may have gaps between its marks, so its centre is a mean and needn't be a level. Weight in a distant band can pull a mark far out, and the centre too.", "Densities of states are of both spins, and are converged to about 5%, except beside narrow peaks and in dips. Those at the Fermi level are averaged over about 0.1 eV, so beside a steep edge they take in its tail.", "The rest of the states lies in shells that aren't named, such as most elements' outer s, or in no orbital, as between the atoms. Most metals' empty p shells aren't projected on, so their neighbours' counts and shares take in part of that weight.", "These states are calculated without spin–orbit coupling, which would split Au 5d, Bi 6p and Pt 5d."], "structure": {"cell": {"a": 6.651}, "sites": [["Pd", "4a", 0, 0, 0], ["Pt", "4b", 0.5, 0.5, 0.5], ["Au", "4c", 0.25, 0.25, 0.25], ["Bi", "4d", 0.75, 0.75, 0.75]], "relaxed_in": "r²SCAN", "starting_structure": "a calculated one from the Alexandria database"}, "values": {"filled_shells": {"Pd 4d": {"electrons_per_atom": 9.4, "centre_eV": -2.64, "lower_mark_eV": -4.9, "upper_mark_eV": -1.2}, "Pt 5d": {"electrons_per_atom": 9.2, "centre_eV": -2.9, "lower_mark_eV": -5.2, "upper_mark_eV": -1.2}, "Au 5d": {"electrons_per_atom": 9.7, "centre_eV": -4.33, "lower_mark_eV": -5.6, "upper_mark_eV": -2.1}, "Bi 6s": {"electrons_per_atom": 1.8, "centre_eV": -11.14, "lower_mark_eV": -12.4, "upper_mark_eV": -2.5}, "Bi 6p": {"electrons_per_atom": 3.1, "centre_eV": -4.43, "lower_mark_eV": -6.8, "upper_mark_eV": -0.9}}, "states_at_the_fermi_level_per_eV_per_atom": 0.51, "mean_states_per_eV_per_atom_in_ranges_from_the_fermi_level": {"−1.5 to 0 eV": 0.68, "−0.3 to 0 eV": 0.43, "0 to 0.3 eV": 0.44, "0 to 1.5 eV": 0.29}, "shares_at_the_fermi_level_percent": {"Pt 5d": 20, "Bi 6p": 20, "Pd 4d": 16, "Bi 6s": 8, "Au 5d": 6, "the rest": 30}, "states_at_the_fermi_level_per_eV_per_atom_of_its_element": {"Pd 4d": 0.32, "Pt 5d": 0.41, "Au 5d": 0.13, "Bi 6s": 0.16, "Bi 6p": 0.41}}, "ground_state": {"method": "r²SCAN", "program": "our DFT code", "energy_above_hull_meV_per_atom": 109, "magnetic_order": "none"}, "notes_on_the_results": {"notes": ["Within 1.5 eV of the Fermi level the density of states, per eV and atom and averaged over about 0.1 eV, is highest (2.10) at the lower end of that range. Within 1.5 eV of the Fermi level it is lowest (0.20) at +0.75 eV."]}, "run_times": {"this_property": ["Our DFT code, r²SCAN single point with density of states (4 atoms, 9×9×9 k-mesh, 17×17×17 k-mesh for the density of states): 20 s on 4 vCPUs (AMD EPYC)."]}}